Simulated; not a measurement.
{"formula": "Bi3SnO7", "space_group": "C222_1", "property": "phonon spectrum", "method": {"name": "harmonic phonons by finite displacements in r²SCAN", "program": "Our DFT code for the forces and phonopy 4.13 for the interpolation, with our own scripts for the force constants and sums", "known_error": "In our tests of r²SCAN, 11 of 136 crystals with a measured structure had an imaginary mode, and in 7 crystals whose lowest mode was at 20i to 73i cm⁻¹, VASP's lay within 9 cm⁻¹ of it."}, "notes": ["The force constants are from frozen waves at 6 distinct wavevectors, on a superlattice that is at least 13 Å across.", "The zone's boundary is listed only where a wave doubles the cell.", "A negative frequency is an imaginary one.", "Wavevectors q are in the reciprocal axes of the conventional cell. After ≡ comes the shortest equivalent one.", "The vibrations are calculated without spin–orbit coupling, which can shift them with such heavy atoms.", "The remaining notes are on the crystal's structure and ground state.", "r²SCAN can choose the wrong magnetic order, or give one to a crystal that really has none."], "caution": "Some of these results are doubtful; see the notes after them.", "structure": {"cell": {"a": 7.804, "b": 10.764, "c": 7.667}, "sites": [["Bi", "4a", 0.0431, 0, 0], ["Bi", "8c", 0.2349, 0.2626, 0.7617], ["Sn", "4a", 0.5036, 0, 0], ["O", "4b", 0, 0.1378, 0.25], ["O", "4b", 0, 0.5693, 0.25], ["O", "4b", 0, 0.8548, 0.25], ["O", "8c", 0.1804, 0.3633, 0.0435], ["O", "8c", 0.2105, 0.3835, 0.4583]], "relaxed_in": "r²SCAN", "starting_structure": "a calculated one from the Alexandria database"}, "values": {"has_imaginary_modes": true, "most_imaginary_frequency_cm-1": -226, "most_imaginary_at": "Γ", "highest_frequency_cm-1": 696, "optical_frequencies_at_gamma_cm-1": [-226, -141, -54, -2, 40, 58, 67, 71, 71, 77, 97, 98, 102, 103, 106, 117, 129, 138, 144, 148, 155, 157, 163, 165, 167, 190, 201, 201, 213, 213, 235, 240, 240, 242, 249, 266, 271, 272, 275, 290, 294, 319, 322, 332, 335, 338, 338, 374, 391, 391, 411, 446, 458, 462, 485, 500, 508, 531, 559, 560, 618, 646, 696], "frequencies_at_zone_boundary_cm-1": {"q = (1, 0, 0) ≡ (0, 1, 0)": [-217, -162, -59, -20, 42, 52, 57, 61, 66, 75, 78, 78, 79, 93, 99, 102, 106, 115, 119, 124, 136, 142, 143, 155, 156, 165, 167, 173, 177, 189, 193, 203, 204, 211, 217, 225, 236, 259, 263, 267, 278, 284, 293, 299, 307, 314, 323, 327, 332, 341, 393, 404, 408, 409, 450, 453, 456, 462, 497, 519, 539, 567, 578, 620, 651, 686], "q = (0, 0, 1/2)": [-196, -196, 33, 33, 51, 51, 54, 54, 68, 68, 71, 71, 88, 88, 103, 103, 110, 110, 128, 128, 147, 147, 156, 156, 165, 165, 172, 172, 179, 179, 219, 219, 231, 231, 235, 235, 250, 250, 276, 276, 287, 287, 302, 302, 307, 307, 327, 327, 337, 337, 379, 379, 401, 401, 451, 451, 472, 472, 514, 514, 543, 543, 568, 568, 684, 684], "q = (1, 0, 1/2) ≡ (0, 1, 1/2)": [-181, -181, 38, 38, 61, 61, 68, 68, 69, 69, 83, 83, 88, 88, 98, 98, 104, 104, 123, 123, 140, 140, 153, 153, 156, 156, 169, 169, 184, 184, 203, 203, 208, 208, 219, 219, 235, 235, 271, 271, 286, 286, 304, 304, 310, 310, 314, 314, 336, 336, 395, 395, 407, 407, 450, 450, 457, 457, 518, 518, 555, 555, 577, 577, 681, 681], "q = (1/2, 1/2, 1/2)": [-148, -148, 37, 37, 52, 52, 56, 56, 74, 74, 79, 79, 96, 96, 105, 105, 113, 113, 125, 125, 140, 140, 149, 149, 160, 160, 177, 177, 186, 186, 203, 203, 219, 219, 228, 228, 246, 246, 273, 273, 282, 282, 300, 300, 308, 308, 322, 322, 342, 342, 382, 382, 402, 402, 458, 458, 466, 466, 516, 516, 548, 548, 574, 574, 681, 681], "q = (1/2, 1/2, 0)": [-137, -130, -28, 34, 37, 51, 53, 59, 61, 73, 74, 86, 90, 92, 94, 102, 103, 120, 121, 127, 135, 139, 148, 159, 161, 164, 170, 172, 181, 187, 204, 207, 213, 214, 224, 235, 245, 247, 258, 266, 276, 287, 289, 301, 310, 320, 324, 326, 341, 358, 382, 391, 401, 407, 454, 460, 462, 470, 503, 511, 534, 567, 569, 615, 649, 691]}, "dispersion_cm-1": {"(ζ, 0, 0)": {"ζ = 0": [-226, -141, -54, -2, 0, 0, 0, 40, 58, 67, 71, 71, 77, 97, 98, 102, 103, 106, 117, 129, 138, 144, 148, 155, 157, 163, 165, 167, 190, 201, 201, 213, 213, 235, 240, 240, 242, 249, 266, 271, 272, 275, 290, 294, 319, 322, 332, 335, 338, 338, 374, 391, 391, 411, 446, 458, 462, 485, 500, 508, 531, 559, 560, 618, 646, 696], "ζ = 1/2*": [-144, -51, -47, -25, 39, 54, 55, 56, 56, 69, 73, 88, 91, 92, 95, 102, 109, 110, 114, 121, 127, 132, 140, 155, 163, 167, 169, 170, 187, 192, 193, 211, 214, 216, 223, 231, 238, 254, 260, 267, 272, 281, 288, 305, 308, 319, 321, 325, 346, 352, 378, 395, 407, 410, 456, 459, 461, 473, 498, 516, 535, 565, 570, 615, 649, 691], "ζ = 1": [-217, -162, -59, -20, 42, 52, 57, 61, 66, 75, 78, 78, 79, 93, 99, 102, 106, 115, 119, 124, 136, 142, 143, 155, 156, 165, 167, 173, 177, 189, 193, 203, 204, 211, 217, 225, 236, 259, 263, 267, 278, 284, 293, 299, 307, 314, 323, 327, 332, 341, 393, 404, 408, 409, 450, 453, 456, 462, 497, 519, 539, 567, 578, 620, 651, 686]}, "(0, ζ, 0)": {"ζ = 0": [-226, -141, -54, -2, 0, 0, 0, 40, 58, 67, 71, 71, 77, 97, 98, 102, 103, 106, 117, 129, 138, 144, 148, 155, 157, 163, 165, 167, 190, 201, 201, 213, 213, 235, 240, 240, 242, 249, 266, 271, 272, 275, 290, 294, 319, 322, 332, 335, 338, 338, 374, 391, 391, 411, 446, 458, 462, 485, 500, 508, 531, 559, 560, 618, 646, 696], "ζ = 1/3*": [-228, -136, -44, 14, 27, 32, 39, 56, 57, 63, 75, 76, 80, 92, 96, 100, 102, 108, 120, 127, 132, 143, 148, 152, 161, 166, 168, 173, 190, 193, 196, 208, 208, 222, 232, 234, 250, 255, 262, 271, 274, 283, 284, 290, 321, 326, 330, 332, 333, 342, 380, 392, 397, 408, 447, 459, 460, 476, 499, 510, 533, 561, 566, 617, 647, 694], "ζ = 1/2*": [-226, -142, -38, 26, 41, 42, 44, 57, 60, 68, 76, 78, 89, 91, 91, 99, 100, 111, 118, 128, 136, 141, 143, 153, 158, 169, 170, 179, 182, 191, 200, 201, 203, 212, 228, 229, 249, 260, 261, 269, 277, 281, 285, 293, 319, 324, 328, 331, 331, 344, 385, 394, 401, 406, 448, 458, 459, 468, 498, 513, 535, 563, 571, 618, 648, 692], "ζ = 1": [-217, -162, -59, -20, 42, 52, 57, 61, 66, 75, 78, 78, 79, 93, 99, 102, 106, 115, 119, 124, 136, 142, 143, 155, 156, 165, 167, 173, 177, 189, 193, 203, 204, 211, 217, 225, 236, 259, 263, 267, 278, 284, 293, 299, 307, 314, 323, 327, 332, 341, 393, 404, 408, 409, 450, 453, 456, 462, 497, 519, 539, 567, 578, 620, 651, 686]}, "(0, 0, ζ)": {"ζ = 0": [-226, -141, -54, -2, 0, 0, 0, 40, 58, 67, 71, 71, 77, 97, 98, 102, 103, 106, 117, 129, 138, 144, 148, 155, 157, 163, 165, 167, 190, 201, 201, 213, 213, 235, 240, 240, 242, 249, 266, 271, 272, 275, 290, 294, 319, 322, 332, 335, 338, 338, 374, 391, 391, 411, 446, 458, 462, 485, 500, 508, 531, 559, 560, 618, 646, 696], "ζ = 1/4*": [-218, -161, -7, 12, 29, 40, 45, 51, 58, 67, 68, 75, 76, 92, 100, 101, 112, 116, 120, 124, 136, 146, 146, 153, 162, 164, 169, 180, 188, 200, 206, 211, 215, 225, 238, 245, 254, 261, 263, 265, 273, 282, 294, 301, 309, 323, 331, 332, 335, 336, 374, 387, 395, 408, 449, 454, 464, 481, 508, 510, 531, 557, 562, 591, 666, 693], "ζ = 1/2": [-196, -196, 33, 33, 51, 51, 54, 54, 68, 68, 71, 71, 88, 88, 103, 103, 110, 110, 128, 128, 147, 147, 156, 156, 165, 165, 172, 172, 179, 179, 219, 219, 231, 231, 235, 235, 250, 250, 276, 276, 287, 287, 302, 302, 307, 307, 327, 327, 337, 337, 379, 379, 401, 401, 451, 451, 472, 472, 514, 514, 543, 543, 568, 568, 684, 684]}}, "density_of_states": {"bin_width_cm-1": 40, "percent_of_modes": [3, 11, 11, 10, 9, 8, 7, 8, 6, 4, 3, 6, 3, 2, 3, 1, 1, 2], "percent_imaginary": 3.9}, "mean_frequency_cm-1": null, "zero_point_energy_meV_per_atom": null, "vibrational_entropy_J_per_K_mol_atoms": null, "isochoric_heat_capacity_J_per_K_mol_atoms": null}, "ground_state": {"method": "r²SCAN", "program": "our DFT code", "energy_above_hull_meV_per_atom": 67, "magnetic_order": "antiferromagnetic"}, "notes_on_the_results": {"notes": ["With so small a gap the electrons are smeared by 0.15 eV, as a metal's are, which can put some of them across it.", "The band gap in r²SCAN is too small for Born charges, so the LO–TO splitting is left out near Γ, and the top of each band of modes may be too low. So may the highest frequency, and any gap between the bands may be too wide or not be real.", "There are imaginary modes at 6 of the 6 wavevectors that were calculated. The lowest calculated mode is 226i cm⁻¹ at Γ. It has 98% of its kinetic energy on O. O moves furthest. So the crystal would distort at 0 K, unless zero-point motion prevents it. Heat can make such a structure stable, which harmonic phonons can't show.", "The sums over the modes don't count as values, since they need every mode to be real. With every imaginary mode, which is 3.9% of all, taken as a real one of the same size, the sums over the zone give a mean frequency of 255 cm⁻¹, a zero-point energy of 47.4 meV per atom, and at 298 K an entropy of 28.3 and a heat capacity of 21.4 J/(K·mol of atoms). The lowest gap in the spectrum runs from 358 to 369 cm⁻¹.", "The forces are those of its calculated antiferromagnetic order at 0 K.", "The dispersion's lines are in the reciprocal axes of the conventional cell, and run from Γ up to the wave that doubles the primitive cell. A point with * is interpolated, which is least sure for the lowest branches, and can make a real mode imaginary. A mode with * that lies below the lowest calculated one may be the interpolation's own error. Without the LO–TO splitting, its longitudinal modes may be too low at ζ = 0, and any interpolated point is less sure.", "The remaining notes are on the crystal's structure and ground state.", "The ground state's band edges weren't searched for again with spin–orbit coupling, so its gap with that may be too wide.", "In r²SCAN, a gap as narrow as this crystal's is often half the real one, or less.", "By the formula's charges, its Bi has a partly filled s shell, so in the real crystal those ions may split into two valences, and have no moments. In our tests the lowest forms of BaBiO₃, SrBiO₃ and BiO₂ had two Bi sites and no moments."]}, "run_times": {"this_property": ["Our DFT code, r²SCAN single point, 158 runs (spin-polarised): from 76 s (44 atoms, 64 k-points) to 4.8 min (88 atoms, 32 k-points) on 16 vCPUs (AMD EPYC), summing to 7.5 h.", "phonopy, phonon spectrum and thermal properties from given force constants (22 atoms): 2 s on 4 vCPUs (Intel Xeon).", "phonopy, phonon density of states from given force constants (22 atoms): 2 s on 4 vCPUs (Intel Xeon).", "phonopy, phonon dispersion from given force constants (22 atoms): 1 s on 4 vCPUs (Intel Xeon).", "Together these used 120 vCPU-hours."]}}